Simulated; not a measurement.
{"formula": "Mo5Ge3C", "space_group": "P6_3/mcm", "property": "relaxed structure and formation energy", "method": {"name": "r²SCAN", "program": "dft", "known_error": "On alloys and other crystals with few anions or none in our tests, it missed measured formation enthalpies by 0.05 eV per atom and volumes by 1.5% on average. Its competing phases and elements may have used one too. Put on one zero, their energies agreed within 0.13 meV per atom in nine of ten, but about one magnetic run in fifty ended in another state."}, "notes": ["A learned potential took the relaxation's first steps, and DFT finished it. No distortion of lower symmetry was looked for, except any that an order of spins or orbitals brings, so the crystal may be unstable against one.", "The hull is built from a list of measured and predicted phases of these elements, in the same method. Most of those were relaxed by a learned potential and then loosely by DFT, which in a few left the potential's cell as it was.", "In our tests the cohesive energies of 22 transition metals missed by 0.4 eV per atom on average, and a compound carries its elements' errors in proportion.", "The states at the Fermi level are averaged over about 0.1 eV.", "A label such as Mo1 counts that element's sites, in the structure's order.", "The formation energy is relative to bcc Mo, diamond Ge and graphite.", "Our list of phases has no other structure of this formula, so none was compared."], "structure": {"cell": {"a": 7.413, "c": 5.303}, "sites": [["Mo", "4d", "1/3", "2/3", 0], ["Mo", "6g", 0.2267, 0, 0.25], ["Ge", "6g", 0.5965, 0, 0.25], ["C", "2b", 0, 0, 0]], "relaxed_in": "r²SCAN", "before_relaxation": {"source": "a calculated one from the Materials Project", "space_group": "P6_3/mcm", "cell": {"a": 7.47, "c": 5.341}, "sites": [["Mo", "4d", "1/3", "2/3", 0], ["Mo", "6g", 0.2259, 0, 0.25], ["Ge", "6g", 0.5963, 0, 0.25], ["C", "2b", 0, 0, 0]]}}, "values": {"formation_energy_eV_per_atom": -0.074, "energy_above_hull_meV_per_atom": 78, "cohesive_energy_eV_per_atom": 5.34, "band_gap_eV": 0.0, "states_at_fermi_level_per_eV_per_atom": 0.65, "unenhanced_sommerfeld_coefficient_mJ_per_K2_per_mol_of_atoms": 1.52, "density_g_per_cm3": 9.34, "volume_Å3_per_atom": 14.02, "magnetic_order": "none", "dimensions_of_bonding": 3, "is_polar": false, "nearest_neighbours_Å": {"Mo–C": 2.14, "Mo–Ge": 2.6}, "neighbours": {"Mo1": "6 Ge at 2.62 Å and 8 Mo (2 at 2.65 and 6 at 3.23 Å)", "Mo2": "2 C at 2.14 Å (77° apart), 5 Ge (2 at 2.60, 1 at 2.74 and 2 at 2.96 Å) and 10 Mo (2 at 2.91, 4 at 3.14 and 4 at 3.23 Å)", "Ge": "9 Mo at 2.60 to 2.96 Å and 2 Ge at 3.01 Å", "C": "6 Mo at 2.14 Å [CMo₆ octahedron, angles 86 to 94°]"}, "lowest_mixture_of_other_formulas": [{"formula": "Mo3Ge", "space_group": "Pm-3n", "share_of_atoms": 0.444, "formation_energy_eV_per_atom": -0.155, "structure_is_from": "the Materials Project"}, {"formula": "MoGe2", "space_group": "Pnma", "share_of_atoms": 0.333, "formation_energy_eV_per_atom": -0.144, "structure_is_from": "the Materials Project"}, {"formula": "MoC", "space_group": "P-6m2", "share_of_atoms": 0.222, "formation_energy_eV_per_atom": -0.159, "structure_is_from": "the Materials Project"}], "energy_above_that_mixture_meV_per_atom": 78}, "notes_on_the_results": {"notes": ["The relaxed crystal is itself among the listed phases, one from the Materials Project, and the Materials Project or the COD lists a sample in its space group.", "No lower state came from starting with parallel or opposed spins."]}, "run_times": {"relaxation_and_ground_state": ["r²SCAN single point, 6 runs (18 atoms): from 12 s (175 k-points, light settings) to 22 s (175 k-points, spin-polarised, light settings) on 4 vCPUs (AMD EPYC), summing to 93 s.", "r²SCAN single point, 6 runs (18 atoms): from 10 s (490 k-points) to 27 s (175 k-points, spin-polarised, light settings) on 16 vCPUs (AMD EPYC), summing to 1.9 min.", "r²SCAN relaxation (18 atoms, 175 k-points, 5 steps): 7 s on 16 vCPUs (AMD EPYC).", "r²SCAN single point with band energies (18 atoms, 216 k-points, bands at 104 k-points): 13 s on 16 vCPUs (AMD EPYC).", "Together these used 41 vCPU-minutes."]}}